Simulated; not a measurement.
{"material": "amorphous SiO₂/largely crystalline HfO₂ with an oxide layer of 75% Nb and 25% Th", "family": "dipole layers between amorphous silica and largely crystalline hafnia", "design": {"dopant": "Nb", "codopant": "Th", "share": 25}, "added_cations_1e14_per_cm2": {"Nb": 5.44, "Th": 1.81}, "method": "Learned potentials made this structure. NEP89 quenched the two films, and PET-MAD relaxed them, and then, with every mass set to 25 u, melted the middle of the stack at 5000 K, held it at 3200 K for 4.5 ps, cooled it to 1400 K in 9 ps and then to 100 K, and relaxed it. r²SCAN at 500 eV (PAW, Γ point, dipole correction) then relaxed it for up to 12 steps, towards 0.12 eV/Å. Atoms tagged 0 stayed where the potentials put them, and those tagged 2 moved as one body. The undoped stacks' and crystalline oxides' values were calculated beforehand in the DFT code, with the same PAW files. A threshold shift is the vacuum step of a blank, which is the same stack with a layer of HfO₂, less this stack's.", "check_against_measurements": "This method missed its check: for six elements, differences between mean shifts were 0.32 V off, where 0.25 was allowed and predicting no change gives 0.44. That supports a large change's direction, and not its size. The other quantities are unchecked. No measured shift was compared for Nb. No measured shift was compared for Th.", "limits": "There is no silicon channel, gate metal or fixed charge, and the layer was put at the interface by hand. The potentials have no explicit long-range electrostatics. PET-MAD's energies favour large dipoles more than r²SCAN's do, so it probably exaggerates differences between layers. The slab's free faces can set its gap. The melt's height is fixed by an assumed volume for each oxide, which the added thickness mostly repeats.", "note": "This is one small glass. Its step scatters from glass to glass by 0.6 to 1.2 V, depending on the layer, so only the mean of many is a prediction. A state's shares are as the DFT code divides it among the atoms, and another division would give other shares.", "zero_of_the_shifts": "The blank only adds HfO₂ to HfO₂, which should shift nothing, yet its vacuum step lies 0.26 ± 0.05 V from that of the stack with no layer, for an unknown cause. So the zero of these shifts is unsure by about that much, and those from the blank were mostly more negative than the measured ones. This layer's mean shift is negative from the blank and positive from the stack with no layer, so the calculation doesn't show which way it moves a threshold.", "threshold_shift_of_all_cells_V": {"mean": -0.131, "standard_error": 0.058, "cells": 126, "mean_from_the_stack_with_no_layer": 0.15}, "r2SCAN": {"vacuum_step_hafnia_less_silica_eV": -2.469, "slab_gap_eV": 2.504, "highest_filled_state_shares": {"O": 0.95, "Si": 0.05, "Hf": 0.0, "Nb": 0.0, "Th": 0.0}, "lowest_empty_state_shares": {"O": 0.31, "Si": 0.0, "Hf": 0.02, "Nb": 0.64, "Th": 0.02}, "threshold_shift_V": 0.678, "largest_force_left_eV_per_angstrom": 0.117, "dopants": {"Nb": {"effective_coordination_number": 4.56, "oxygen_bond_angstrom": 1.926, "share_of_its_oxygens_on_Si": 0.08, "share_of_its_oxygens_on_Hf": 0.62}, "Th": {"effective_coordination_number": 5.46, "oxygen_bond_angstrom": 2.369, "share_of_its_oxygens_on_Si": 0.27, "share_of_its_oxygens_on_Hf": 0.27}}, "Si_O_Si_bridges": 46, "oxygens_on_one_Si": 5, "O_O_bonds": 0}, "structure_from_the_learned_potentials": {"cell_angstrom": [10.5, 10.5, 30.0], "elements": "O O Si O Si O Si O O O O Si O Si O O Si O O O O O O Si O O O O Si O O O Si Si Si O O Si O O Si O Si O O Si Si O O Si O Si Si O Si Si O O O O O O O O O O O Si O O Si Si Hf O O Hf O Hf Hf O O O O O O Hf O Hf O O O O O Hf Hf O Hf Hf O O Hf Hf O O Hf Hf Hf O O Hf O Hf O O O O O O Hf Hf O O O Hf O Hf O O O O O O O O O O O O Hf O O O Hf Hf O O O O O O O Nb Nb O Nb Nb Th O O O Nb O O O O O Nb O Th O O", "tags": "111000110001001010101111110011110111101001001100010100001011100110110101222222112212222211212222122111211211212111222212121211211121111121121121111111111111111111111111111", "positions_angstrom": [[7.016, 2.855, 10.706], [2.8, 7.454, 12.301], [2.03, 6.503, 11.196], [10.055, 2.446, 9.243], [4.059, 4.326, 6.292], [10.076, 6.903, 8.084], [3.897, 7.118, 13.461], [7.81, 1.191, 12.55], [9.13, 8.247, 6.206], [6.52, 6.773, 8.047], [8.006, 0.011, 6.138], [5.156, 9.54, 10.949], [5.602, 4.932, 6.227], [1.937, 6.441, 5.985], [1.274, 7.391, 10.051], [5.473, 0.71, 6.875], [6.467, 5.834, 12.164], [7.048, 4.171, 8.279], [6.434, 9.082, 12.064], [9.766, 10.467, 7.991], [9.133, 0.404, 10.493], [5.486, 8.146, 10.047], [3.801, 9.783, 9.845], [3.023, 0.647, 9.646], [4.782, 3.729, 9.758], [7.762, 6.783, 12.52], [3.003, 5.303, 5.447], [2.064, 6.485, 7.61], [9.094, 0.311, 12.095], [5.986, 0.484, 10.602], [1.975, 3.448, 9.468], [5.227, 6.755, 12.646], [3.913, 1.186, 6.719], [7.773, 8.266, 11.789], [6.37, 4.022, 9.787], [4.164, 10.048, 12.272], [1.048, 5.674, 12.204], [9.46, 9.825, 6.501], [6.572, 5.432, 10.599], [7.665, 1.368, 8.332], [1.809, 9.397, 6.242], [8.047, 7.981, 10.185], [6.841, 5.403, 7.224], [6.835, 9.361, 8.251], [8.963, 9.206, 12.533], [0.945, 2.376, 10.07], [6.793, 7.977, 9.106], [0.389, 10.054, 5.717], [3.007, 0.001, 6.009], [3.857, 1.129, 12.296], [3.948, 2.685, 6.0], [3.328, 4.321, 9.352], [1.074, 7.456, 8.445], [0.328, 6.162, 5.68], [9.141, 1.09, 9.007], [9.542, 6.713, 6.558], [0.706, 3.03, 14.272], [3.537, 4.511, 7.773], [3.533, 1.681, 10.81], [5.245, 1.942, 12.694], [3.081, 5.578, 10.358], [3.166, 1.264, 8.164], [1.465, 8.93, 7.805], [0.711, 2.748, 11.636], [3.974, 8.292, 14.608], [2.218, 7.992, 5.48], [10.451, 0.693, 12.969], [6.506, 1.616, 11.637], [8.254, 5.712, 6.444], [1.412, 0.814, 9.923], [6.946, 0.243, 7.381], [0.994, 1.998, 13.034], [9.788, 8.701, 24.116], [2.784, 2.203, 22.547], [8.033, 4.607, 24.543], [8.037, 0.793, 23.028], [9.783, 2.206, 22.544], [4.535, 0.793, 23.031], [4.525, 4.92, 19.279], [7.995, 1.015, 20.94], [2.785, 7.451, 22.531], [1.036, 9.845, 24.548], [8.001, 8.776, 20.712], [8.039, 9.85, 24.549], [9.787, 4.924, 22.728], [6.287, 8.702, 24.12], [6.285, 10.178, 22.739], [1.038, 6.039, 23.011], [9.617, 9.141, 18.848], [7.983, 3.527, 20.612], [4.533, 9.849, 24.554], [1.417, 8.035, 15.127], [9.791, 7.452, 22.528], [2.787, 3.457, 24.129], [6.286, 3.46, 24.124], [8.034, 2.164, 24.5], [2.794, 2.268, 20.361], [9.785, 3.458, 24.126], [9.788, 10.178, 22.732], [1.032, 4.878, 16.886], [4.643, 10.312, 18.943], [7.857, 4.944, 19.083], [4.538, 2.162, 24.504], [4.519, 3.57, 20.733], [6.229, 7.712, 20.354], [1.036, 0.792, 23.026], [9.901, 2.583, 20.433], [10.453, 6.686, 18.689], [1.036, 7.403, 24.487], [9.838, 7.712, 20.357], [1.037, 4.601, 24.544], [5.246, 4.326, 14.64], [2.807, 6.045, 18.946], [6.331, 9.123, 18.86], [6.286, 4.925, 22.723], [8.039, 7.409, 24.482], [6.282, 2.204, 22.544], [2.788, 4.922, 22.73], [2.724, 7.484, 20.463], [8.037, 6.042, 23.009], [6.121, 6.2, 18.99], [4.538, 4.606, 24.545], [8.177, 6.282, 20.633], [2.786, 8.7, 24.119], [1.027, 1.147, 20.853], [8.012, 10.274, 19.285], [1.032, 2.158, 24.501], [4.502, 6.269, 20.906], [9.786, 4.181, 19.069], [8.386, 5.845, 17.379], [6.288, 7.455, 22.53], [3.572, 3.367, 15.625], [1.294, 3.631, 20.193], [6.214, 2.816, 15.539], [9.702, 1.194, 18.989], [1.274, 8.865, 20.126], [4.54, 7.408, 24.482], [2.697, 0.79, 18.852], [6.283, 2.44, 20.527], [2.786, 10.176, 22.735], [8.177, 8.119, 15.989], [4.544, 0.988, 20.781], [4.537, 6.041, 23.009], [0.778, 10.394, 18.833], [9.731, 6.954, 14.511], [2.858, 0.492, 15.657], [6.381, 5.73, 15.415], [3.296, 3.352, 18.457], [7.599, 0.392, 17.015], [8.439, 2.983, 17.188], [6.315, 4.468, 13.009], [8.204, 6.23, 15.634], [3.056, 2.158, 16.848], [0.942, 9.718, 16.932], [6.759, 1.978, 17.122], [10.018, 2.788, 16.041], [0.964, 5.573, 14.395], [2.543, 1.518, 13.183], [3.658, 9.012, 17.561], [1.075, 2.191, 17.029], [2.824, 9.17, 15.92], [9.558, 1.186, 15.424], [3.52, 5.691, 14.245], [0.998, 6.363, 20.935], [4.745, 1.285, 17.275], [6.205, 3.674, 18.665], [0.952, 5.162, 18.697], [9.376, 4.564, 15.204], [9.9, 9.183, 15.251], [4.329, 8.757, 20.305], [6.383, 1.142, 19.02]]}, "structure_after_r2SCAN": {"cell_angstrom": [10.5, 10.5, 30.0], "elements": "O O Si O Si O Si O O O O Si O Si O O Si O O O O O O Si O O O O Si O O O Si Si Si O O Si O O Si O Si O O Si Si O O Si O Si Si O Si Si O O O O O O O O O O O Si O O Si Si Hf O O Hf O Hf Hf O O O O O O Hf O Hf O O O O O Hf Hf O Hf Hf O O Hf Hf O O Hf Hf Hf O O Hf O Hf O O O O O O Hf Hf O O O Hf O Hf O O O O O O O O O O O O Hf O O O Hf Hf O O O O O O O Nb Nb O Nb Nb Th O O O Nb O O O O O Nb O Th O O", "tags": "111000110001001010101111110011110111101001001100010100001011100110110101222222112212222211212222122111211211212111222212121211211121111121121121111111111111111111111111111", "positions_angstrom": [[7.03, 2.777, 10.66], [2.762, 7.18, 12.33], [1.951, 6.385, 11.141], [10.055, 2.446, 9.243], [4.059, 4.326, 6.292], [10.076, 6.903, 8.084], [3.892, 6.63, 13.362], [7.802, 1.115, 12.547], [9.13, 8.247, 6.206], [6.52, 6.773, 8.047], [8.006, 0.011, 6.138], [5.136, 9.464, 10.963], [5.602, 4.932, 6.227], [1.937, 6.441, 5.985], [1.279, 7.388, 10.048], [5.473, 0.71, 6.875], [6.562, 5.677, 12.127], [7.048, 4.171, 8.279], [6.386, 8.969, 12.099], [9.766, 10.467, 7.991], [9.091, 0.358, 10.467], [5.477, 8.108, 10.036], [3.78, 9.731, 9.863], [3.014, 0.593, 9.62], [4.793, 3.682, 9.762], [7.777, 6.708, 12.492], [3.003, 5.303, 5.447], [2.064, 6.485, 7.61], [9.076, 0.218, 12.061], [5.979, 0.406, 10.638], [1.996, 3.384, 9.421], [5.248, 6.502, 12.546], [3.913, 1.186, 6.719], [7.733, 8.186, 11.781], [6.383, 3.962, 9.756], [4.177, 9.991, 12.295], [0.885, 5.543, 12.03], [9.46, 9.825, 6.501], [6.647, 5.35, 10.558], [7.665, 1.368, 8.332], [1.809, 9.397, 6.242], [8.039, 7.962, 10.183], [6.841, 5.403, 7.224], [6.835, 9.361, 8.251], [8.911, 9.125, 12.525], [0.959, 2.341, 10.028], [6.793, 7.977, 9.106], [0.389, 10.054, 5.717], [3.007, 0.001, 6.009], [3.851, 1.056, 12.256], [3.948, 2.685, 6.0], [3.341, 4.268, 9.334], [1.074, 7.456, 8.445], [0.328, 6.162, 5.68], [9.141, 1.09, 9.007], [9.542, 6.713, 6.558], [0.646, 2.788, 14.185], [3.537, 4.511, 7.773], [3.552, 1.622, 10.782], [5.225, 1.968, 12.661], [3.05, 5.508, 10.328], [3.166, 1.264, 8.164], [1.465, 8.93, 7.805], [0.752, 2.705, 11.598], [3.94, 7.701, 14.603], [2.218, 7.992, 5.48], [10.486, 0.556, 12.808], [6.533, 1.563, 11.605], [8.254, 5.712, 6.444], [1.408, 0.772, 9.905], [6.946, 0.243, 7.381], [0.995, 1.832, 12.922], [9.778, 8.001, 23.732], [2.774, 1.503, 22.163], [8.023, 3.907, 24.158], [8.026, 0.093, 22.643], [9.772, 1.505, 22.16], [4.525, 0.093, 22.646], [4.506, 4.231, 18.932], [7.957, 0.314, 20.581], [2.774, 6.751, 22.146], [1.026, 9.145, 24.164], [7.994, 8.074, 20.331], [8.029, 9.149, 24.164], [9.776, 4.224, 22.344], [6.276, 8.002, 23.736], [6.274, 9.478, 22.354], [1.027, 5.339, 22.626], [9.594, 8.46, 18.43], [7.966, 2.833, 20.19], [4.522, 9.149, 24.169], [1.282, 7.505, 14.999], [9.781, 6.751, 22.144], [2.776, 2.756, 23.744], [6.275, 2.76, 23.74], [8.023, 1.463, 24.115], [2.788, 1.634, 20.005], [9.774, 2.758, 23.742], [9.777, 9.478, 22.348], [1.026, 4.31, 16.532], [4.61, 9.62, 18.618], [7.81, 4.152, 18.582], [4.527, 1.461, 24.12], [4.512, 2.888, 20.411], [6.236, 6.986, 19.964], [1.026, 0.092, 22.642], [9.895, 1.952, 20.068], [10.596, 6.09, 18.302], [1.026, 6.703, 24.102], [9.792, 6.98, 19.966], [1.026, 3.901, 24.16], [5.23, 3.693, 14.323], [2.835, 5.401, 18.582], [6.296, 8.417, 18.499], [6.276, 4.225, 22.338], [8.028, 6.709, 24.097], [6.271, 1.504, 22.159], [2.777, 4.222, 22.346], [2.717, 6.834, 20.078], [8.026, 5.342, 22.624], [6.118, 5.453, 18.638], [4.527, 3.906, 24.16], [8.198, 5.568, 20.224], [2.775, 8.0, 23.734], [1.015, 0.466, 20.49], [7.982, 9.581, 18.928], [1.021, 1.458, 24.117], [4.49, 5.586, 20.54], [9.816, 3.548, 18.672], [8.408, 5.493, 17.221], [6.278, 6.754, 22.145], [3.627, 2.764, 15.404], [1.264, 2.961, 19.897], [6.238, 2.118, 15.202], [9.681, 0.542, 18.665], [1.219, 8.192, 19.855], [4.529, 6.708, 24.097], [2.668, 0.185, 18.499], [6.262, 1.734, 20.147], [2.776, 9.476, 22.35], [7.708, 7.603, 15.766], [4.523, 0.301, 20.411], [4.526, 5.34, 22.625], [0.767, 9.752, 18.619], [9.535, 6.597, 14.529], [2.8, -0.082, 15.37], [6.202, 4.95, 15.504], [3.244, 2.717, 18.169], [7.725, -0.26, 16.685], [8.253, 2.524, 17.035], [6.576, 4.322, 12.986], [7.962, 5.744, 15.495], [3.002, 1.52, 16.538], [0.834, 9.299, 16.664], [6.708, 1.305, 16.766], [9.969, 2.44, 15.878], [0.804, 5.259, 14.207], [2.546, 1.424, 13.137], [3.419, 8.364, 17.41], [1.064, 1.716, 16.757], [2.668, 8.596, 15.722], [9.471, 0.89, 15.202], [3.55, 5.118, 13.944], [1.0, 5.651, 20.551], [4.752, 0.615, 16.948], [6.096, 2.919, 18.293], [0.994, 4.518, 18.361], [9.227, 4.14, 15.062], [9.52, 8.772, 15.348], [4.338, 8.073, 19.995], [6.376, 0.414, 18.665]]}, "run_times": ["melt and quench of 2 cells with the learned potential PET-MAD, 64 runs (171 atoms): 2,318 to 5,538 s each on 4 vCPUs (AMD EPYC, Intel Xeon).", "r²SCAN relaxation, 128 runs (171 atoms): 137 to 704 s each on 16 vCPUs (AMD EPYC, Intel Xeon).", "HSE06 single point, 4 runs (171 atoms): 494 to 1,164 s each on 16 vCPUs (AMD EPYC, Intel Xeon)."]}